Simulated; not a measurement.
{"formula": "Ti2Mn4Ge3C3", "space_group": "C2/c", "property": "Bader charges", "method": {"name": "r²SCAN, with Bader's analysis of the density", "program": "our DFT code", "known_error": "In our tests on over 100 crystals, our DFT code's and VASP's mean charges of an element differed by 0.01 e in the median, and by about 0.3 e at most, in perchlorates, where our DFT code's match a calculation with all the electrons."}, "notes": ["A Bader charge is not an oxidation state: in a salt it's usually smaller, and in an alloy it also counts how the atoms share the space.", "Our own script averages the atoms' charges, and gives any maximum of the density on a bond between two like atoms of a non-metal or metalloid to those atoms.", "Electrons between the atoms, as in an electride, count as an atom's unless the density has a maximum there.", "The remaining notes are on the crystal's structure and ground state.", "r²SCAN can give a metal moments that are too large, or that the real one lacks, and can choose the wrong order."], "structure": {"cell": {"a": 9.109, "b": 5.17, "c": 12.853, "beta": 103.81}, "sites": [["Ti", "8f", 0.0521, 0.0838, 0.9072], ["Mn", "8f", 0.1145, 0.4183, 0.0879], ["Mn", "8f", 0.2197, 0.4172, 0.4125], ["Ge", "4e", 0, 0.5587, 0.25], ["Ge", "8f", 0.1787, 0.0923, 0.2504], ["C", "4c", 0.25, 0.25, 0], ["C", "8f", 0.0827, 0.2488, 0.4998]], "relaxed_in": "r²SCAN", "starting_structure": "a calculated one from the Open Quantum Materials Database"}, "values": {"mean_charges_e": {"Ti": 1.58, "Mn": 0.91, "Ge": -0.64, "C": -1.63}, "mean_basin_volumes_Å3": {"Ti": 8.9, "Mn": 9.9, "Ge": 18.7, "C": 11.1}}, "ground_state": {"method": "r²SCAN", "program": "our DFT code", "energy_above_hull_meV_per_atom": 102, "magnetic_order": "antiferromagnetic"}, "run_times": {"this_property": ["Our DFT code, r²SCAN single point with Bader charges (24 atoms, 300 k-points, spin-polarised): 5.9 min on 16 vCPUs (Intel Xeon)."]}}